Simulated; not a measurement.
{"formula": "YIrF6", "space_group": "R-3", "property": "point defect", "of": {"defect": "Zr on Y's site"}, "method": {"name": "r²SCAN supercell at one k-point, searched from several starting structures in PBEsol, corrected for its size, and set against HSE06's band edges", "program": "VASP 6.6.1, with our DFT code for the band edges and the permittivity, and pydefect 0.10.1 for the correction"}, "notes": ["Charges from +1 to −3 were calculated, in a supercell of 48 atoms whose images lie 9.5 Å apart. There, at one mean-value k-point, away from Γ, VASP relaxed 18 defect structures with PBEsol, and then, with r²SCAN, the best at each charge that the defect held. A relaxation stops, often at its first step in the second functional, once it is predicted to gain under 4 meV more in the first or 8 meV in the second, and that gain is counted. One that runs out of steps may have up to 50 meV left. The size correction (after Kumagai and Oba) uses a static permittivity of 5.2 to 5.7 by axis.", "The band edges are HSE06's, by our DFT code, 4.5 eV apart. Aligned by the mean electrostatic potential, HSE06's valence-band top lies 1.02 eV below r²SCAN's, and its conduction-band bottom 0.69 eV above r²SCAN's, whose gap is 2.79 eV with the supercell's settings. These values leave out spin–orbit coupling, which narrows the ground state's gap by 0.36 eV. Unless it is said below, a deep level stays put while those edges move, so its depth changes by that edge's shift.", "Only the nearest neighbours are listed, so longer bonds may be left out.", "The remaining notes are on the crystal's structure and ground state.", "In our tests on compounds of Rh, Ir, Pd, Pt or Au with oxygen or a halogen, the gap in r²SCAN was typically 30 to 50% narrower than HSE06's, which may itself be too wide.", "With spin–orbit coupling a gap in r²SCAN is usually too narrow, so it needn't be nearer the real one than the gap without."], "caution": "Some of these results are doubtful; see the notes after them.", "structure": {"cell": {"a": 5.279, "c": 14.838}, "sites": [["Y", "3a", 0, 0, 0], ["Ir", "3b", 0, 0, 0.5], ["F", "18f", 0.0193, 0.3719, 0.2474]], "relaxed_in": "r²SCAN", "starting_structure": "a calculated one from the Alexandria database"}, "values": {"stable_charges": null, "transition_levels": null, "formation_energy_with_fermi_level_at_valence_band_top_eV": null, "formation_energy_with_fermi_level_in_mid_gap_eV": null}, "ground_state": {"method": "r²SCAN", "program": "our DFT code", "energy_above_hull_meV_per_atom": 73, "magnetic_order": "none"}, "notes_on_the_results": {"notes": ["The defect's levels aren't settled, since at a charge of −3 the whole cell rearranged. Started from the same rearrangement, the perfect supercell gains nothing that matters in PBEsol, so the rearrangement is the defect's own, and reaches too far for this cell.", "The study goes on without counting those runs of the defect, so none of the numbers below is settled. As the Fermi level rises through the gap, the defect's charge goes from +1 to 0, then −2. (+1/0) lies 1.90 eV above the valence-band top and 2.60 eV below the conduction-band bottom: its electron traps itself on a single Ir (one with 6 F neighbours). That comes from the closed shell's own orbital, counted from the band edge, which avoids the self-interaction that spreads such a carrier. This level moves with that edge, so HSE06's shift is no part of its depth. (0/−2) isn't settled: it comes out 3.58 eV above the valence-band top and 0.92 eV below the conduction-band bottom, but would move towards the trapped electron's level by as much as that one is too deep, divided by its change of charge. The crossing (+1/−2) doesn't depend on that, and lies 3.02 eV above the valence-band top. A missing state could only deepen the donor level.", "At a charge of +1, it has 6 F at 2.03 Å, where Y had 6 F at 2.18 Å. At a charge of −2, with one unpaired electron and 88% of the atoms' spin on three Ir, it has 6 F at 1.94 to 2.11 Å, where Y had 6 F at 2.18 Å. At a charge of 0 the defect has the trapped electron. 75% of its orbital is on one Ir, with 10% on one F nearby. The Ir's 6 bonds to F, of 1.99 to 2.06 Å, lengthen by between 0.04 and 0.30 Å.", "Formation energy, not settled: 1.81 eV with the Fermi level in mid-gap (−0.09 eV at the valence-band top and −0.04 eV at the conduction-band bottom), under the conditions of growth that favour the defect most, with chemical potentials, counted from the elements at 0 K, of −11.99 eV for Zr and −11.77 eV for Y, in equilibrium with elemental Ir, solid YF₃ from the Materials Project, solid YIrF₇ (structure by analogy) and solid ZrF₄ from the Materials Project. Where the energy is below zero, the defect would form until it had moved the Fermi level. These energies put the crystal 73 meV per atom above its competing phases of other formulas, so it is taken as level with them, which narrows the chemical potentials' range or fixes them.", "At a charge of 0 the defect can capture a hole from the valence-band top, which frees 1.90 eV. Its luminescence isn't settled, since its levels aren't, so these numbers are only for information. The atoms then move, by 2.9 amu^½ Å in mass-weighted distance, and give 1.40 eV to phonons, so the emission peaks at 0.50 eV. Of that relaxation, 0.41 eV is the correction for the cell's size, mostly for the ions' polarisation beyond it. The motion and its forces are only those within the cell. By the forces that set off that motion, the phonons' mean energy is 51 meV, and so the Huang–Rhys factor is 28. That makes the band 0.63 eV wide at half its height in the cold, and 0.72 eV at 300 K. The two states' parabolas cross 0.04 eV up, which is the classical barrier to capture without light. Any error in HSE06's gap passes into these energies.", "At a charge of −3 at least one starting structure didn't settle, or rearranged the whole cell, and is left out. Where Zr has a partly filled d or f shell, its levels are less sure, since r²SCAN misplaces such a shell. Not every starting structure settled in the search for a distortion that traps an electron at a charge of +1, so a lower state at a charge of 0 may have been missed.", "These further numbers aren't settled. A state at a charge of −3 isn't counted, since the whole cell rearranged. If it is counted, then by r²SCAN's own states, at +1, 0, −1, −2 and −3, without the trapped one, (0/−3) lies 1.44 eV below the conduction-band bottom. At a charge of 0 the search for a trapped electron found one that is bound by 2.63 eV, but its level reached the gap's other edge, where this method can't follow it. The distortion that traps the electron costs 1.41 eV, so that its light would peak at 0.46 eV."], "on_the_method": {"known_error": "Twenty donors' levels were 0.15 eV from measured ones on average, but the seven deeper than 0.1 eV were 0.4 off and the worst 1.4; formation energies were 0.5 eV off for Schottky and Frenkel pairs, nearly all in halides, and a like calculation of neutral oxygen vacancies was 0.8 eV off."}}, "run_times": {"this_property": ["Our DFT code, r²SCAN single point (8 atoms, 98 k-points): 5 s on 4 vCPUs (AMD EPYC).", "Our DFT code, HSE06 single point with band energies (8 atoms, 98 k-points, bands at 3 k-points): 31 s on 16 vCPUs (AMD EPYC).", "Our DFT code, r²SCAN single point with band energies (8 atoms, 196 k-points, bands at 4 k-points): 7 s on 4 vCPUs (AMD EPYC).", "Our DFT code, r²SCAN DFPT Γ-point phonons, permittivity and Born charges with their ground state (8 atoms, 5×5×5 k-mesh, further k-points of its own for the field's response): 17 s on 16 vCPUs (AMD EPYC).", "pydefect, finite-size charge corrections, 28 runs: 2 to 4 s each on 4 vCPUs, summing to 75 s.", "Its runs, timed or not, include those on the perfect crystal, and any on an element, but not those behind its hull of competing phases."]}}